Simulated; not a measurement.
{"formula": "K2Co3V2O8(OH)2", "space_group": "C2/m", "property": "infrared spectrum", "method": {"name": "r²SCAN+U (U = 2.3 eV on Co and 1 eV on V), from the harmonic vibrations at Γ and the Born charges, with those charges from Berry phases, and with the electronic permittivity in HSE06", "program": "dft", "known_error": "In our tests of r²SCAN on 200 measured infrared and Raman lines of 41 crystals, half of the frequencies were within 1.6% and nine in ten within 7%, soft ones worst, but no intensity was compared with a measurement; none of those tests was on a magnet."}, "notes": ["In our tests HSE06's electronic permittivity was 5% below the measured one in MnO, and 7 to 25% below PBEsol+U's in four oxides.", "By symmetry, the optical modes are 16Ag + 11Bg, seen in Raman spectra alone; and 10Au + 17Bu, seen in infrared spectra alone.", "Only a few kinds of bond are examined in naming a mode's motion, so it may also stretch others.", "The magnetic order has less symmetry than the atoms, and the modes are averaged over its domains, so any splitting that it causes is left out.", "The lines are at their harmonic, transverse frequencies. Stability away from Γ wasn't calculated. Intensities are areas, averaged over directions and for a mole of the formula as it's written. A relative one has the largest as 100, and is null where symmetry forbids the line. Brackets give the direction of the field that is absorbed. Only the main shares of the kinetic energy are given.", "Harmonic stretches of bonds to H lie several per cent above the real ones.", "The remaining notes are on the crystal's structure and ground state.", "In our tests on oxides, the gap in r²SCAN with a U missed measured ones by 0.5 eV on average, and was about as often too wide as too narrow.", "r²SCAN+U can choose the wrong magnetic order, or give one to a crystal that really has none."], "structure": {"cell": {"a": 15.1, "b": 5.97, "c": 5.25, "beta": 104.72}, "sites": [["K", "4i", 0.2352, 0, 0.2949], ["Co", "2a", 0, 0, 0], ["Co", "4h", 0, 0.261, 0.5], ["V", "4i", 0.3818, 0, 0.9112], ["O", "4i", 0.0704, 0, 0.7158], ["O", "4i", 0.2665, 0, 0.8213], ["O", "4i", 0.4174, 0, 0.2534], ["O", "8j", 0.0823, 0.2613, 0.2222], ["H", "4i", 0.1369, 0, 0.7523]], "relaxed_in": "r²SCAN+U (U = 2.3 eV on Co and 1 eV on V)", "starting_structure": "a calculated one from the Open Quantum Materials Database"}, "values": {"infrared_active_lines": 27, "strongest_line_cm-1": 3562, "its_intensity_km_per_mol": 2962, "total_intensity_km_per_mol": 13194, "highest_polar_longitudinal_frequency_cm-1": 3589, "lines": [{"frequency_cm-1": 83, "symmetry": "Au (∥ b)", "relative_intensity": 2, "raman_active": false, "kinetic_energy": "K 77%"}, {"frequency_cm-1": 102, "symmetry": "Bg", "relative_intensity": null, "raman_active": true, "kinetic_energy": "K 72%"}, {"frequency_cm-1": 111, "symmetry": "Bu (⊥ b)", "relative_intensity": 0, "raman_active": false, "kinetic_energy": "K 51%, Co 25%, O 23%"}, {"frequency_cm-1": 112, "symmetry": "Ag", "relative_intensity": null, "raman_active": true, "kinetic_energy": "K 56%, O 26%, V 18%"}, {"frequency_cm-1": 115, "symmetry": "Bg", "relative_intensity": null, "raman_active": true, "kinetic_energy": "O 51%, Co 28%"}, {"frequency_cm-1": 124, "symmetry": "Ag", "relative_intensity": null, "raman_active": true, "kinetic_energy": "K 76%, O 16%"}, {"frequency_cm-1": 144, "symmetry": "Au (∥ b)", "relative_intensity": 0, "raman_active": false, "kinetic_energy": "Co 49%, O 43%"}, {"frequency_cm-1": 156, "symmetry": "Bu (⊥ b)", "relative_intensity": 1, "raman_active": false, "kinetic_energy": "K 59%, Co 32%"}, {"frequency_cm-1": 163, "symmetry": "Bg", "relative_intensity": null, "raman_active": true, "kinetic_energy": "Co 57%, O 23%"}, {"frequency_cm-1": 166, "symmetry": "Bg", "relative_intensity": null, "raman_active": true, "kinetic_energy": "Co 85%"}, {"frequency_cm-1": 168, "symmetry": "Bu (⊥ b)", "relative_intensity": 0, "raman_active": false, "kinetic_energy": "Co 65%, K 23%"}, {"frequency_cm-1": 178, "symmetry": "Au (∥ b)", "relative_intensity": 6, "raman_active": false, "kinetic_energy": "Co 63%, O 35%"}, {"frequency_cm-1": 178, "symmetry": "Ag", "relative_intensity": null, "raman_active": true, "kinetic_energy": "O 42%, K 29%, V 27%"}, {"frequency_cm-1": 197, "symmetry": "Ag", "relative_intensity": null, "raman_active": true, "kinetic_energy": "V 40%, O 38%"}, {"frequency_cm-1": 200, "symmetry": "Bu (⊥ b)", "relative_intensity": 11, "raman_active": false, "kinetic_energy": "Co 32%, V 31%, O 31%"}, {"frequency_cm-1": 204, "symmetry": "Bg", "relative_intensity": null, "raman_active": true, "kinetic_energy": "O 70%"}, {"frequency_cm-1": 212, "symmetry": "Bu (⊥ b)", "relative_intensity": 6, "raman_active": false, "kinetic_energy": "Co 38%, O 25%, V 23%"}, {"frequency_cm-1": 229, "symmetry": "Bu (⊥ b)", "relative_intensity": 11, "raman_active": false, "kinetic_energy": "Co 72%, O 21%"}, {"frequency_cm-1": 230, "symmetry": "Au (∥ b)", "relative_intensity": 8, "raman_active": false, "kinetic_energy": "O 54%, Co 23%, V 19%"}, {"frequency_cm-1": 238, "symmetry": "Ag", "relative_intensity": null, "raman_active": true, "kinetic_energy": "O 51%, Co 22%, K 22%"}, {"frequency_cm-1": 262, "symmetry": "Bu (⊥ b)", "relative_intensity": 2, "raman_active": false, "kinetic_energy": "O 70%, K 16%"}, {"frequency_cm-1": 265, "symmetry": "Ag", "relative_intensity": null, "raman_active": true, "kinetic_energy": "Co 55%, O 33%"}, {"frequency_cm-1": 266, "symmetry": "Bg", "relative_intensity": null, "raman_active": true, "kinetic_energy": "O 92%"}, {"frequency_cm-1": 308, "symmetry": "Bg", "relative_intensity": null, "raman_active": true, "kinetic_energy": "O 96%"}, {"frequency_cm-1": 314, "symmetry": "Au (∥ b)", "relative_intensity": 0, "raman_active": false, "kinetic_energy": "O 92%"}, {"frequency_cm-1": 331, "symmetry": "Bu (⊥ b)", "relative_intensity": 6, "raman_active": false, "kinetic_energy": "O 83%"}, {"frequency_cm-1": 336, "symmetry": "Ag", "relative_intensity": null, "raman_active": true, "kinetic_energy": "O 95%"}, {"frequency_cm-1": 365, "symmetry": "Au (∥ b)", "relative_intensity": 5, "raman_active": false, "kinetic_energy": "O 86%"}, {"frequency_cm-1": 370, "symmetry": "Bg", "relative_intensity": null, "raman_active": true, "kinetic_energy": "O 86%"}, {"frequency_cm-1": 372, "symmetry": "Au (∥ b)", "relative_intensity": 4, "raman_active": false, "kinetic_energy": "O 88%"}, {"frequency_cm-1": 374, "symmetry": "Bu (⊥ b)", "relative_intensity": 11, "raman_active": false, "kinetic_energy": "O 74%, Co 20%"}, {"frequency_cm-1": 377, "symmetry": "Ag", "relative_intensity": null, "raman_active": true, "kinetic_energy": "O 93%"}, {"frequency_cm-1": 397, "symmetry": "Bu (⊥ b)", "relative_intensity": 0, "raman_active": false, "kinetic_energy": "O 87%"}, {"frequency_cm-1": 401, "symmetry": "Ag", "relative_intensity": null, "raman_active": true, "kinetic_energy": "O 92%"}, {"frequency_cm-1": 403, "symmetry": "Bu (⊥ b)", "relative_intensity": 0, "raman_active": false, "kinetic_energy": "O 96%"}, {"frequency_cm-1": 416, "symmetry": "Bg", "relative_intensity": null, "raman_active": true, "kinetic_energy": "O 88%"}, {"frequency_cm-1": 422, "symmetry": "Au (∥ b)", "relative_intensity": 11, "raman_active": false, "kinetic_energy": "O 86%"}, {"frequency_cm-1": 427, "symmetry": "Ag", "relative_intensity": null, "raman_active": true, "kinetic_energy": "O 86%"}, {"frequency_cm-1": 460, "symmetry": "Ag", "relative_intensity": null, "raman_active": true, "kinetic_energy": "O 86%", "motion": "shifts OH groups"}, {"frequency_cm-1": 461, "symmetry": "Bu (⊥ b)", "relative_intensity": 6, "raman_active": false, "kinetic_energy": "O 68%, Co 25%", "motion": "shifts OH groups"}, {"frequency_cm-1": 728, "symmetry": "Bg", "relative_intensity": null, "raman_active": true, "kinetic_energy": "O 61%, V 36%", "motion": "stretches V–O"}, {"frequency_cm-1": 736, "symmetry": "Bu (⊥ b)", "relative_intensity": 80, "raman_active": false, "kinetic_energy": "O 63%, V 37%", "motion": "stretches V–O"}, {"frequency_cm-1": 749, "symmetry": "Ag", "relative_intensity": null, "raman_active": true, "kinetic_energy": "O 66%, V 34%", "motion": "stretches V–O"}, {"frequency_cm-1": 754, "symmetry": "Au (∥ b)", "relative_intensity": 76, "raman_active": false, "kinetic_energy": "O 63%, V 34%", "motion": "stretches V–O"}, {"frequency_cm-1": 791, "symmetry": "Bu (⊥ b)", "relative_intensity": 35, "raman_active": false, "kinetic_energy": "O 85%", "motion": "stretches V–O"}, {"frequency_cm-1": 808, "symmetry": "Ag", "relative_intensity": null, "raman_active": true, "kinetic_energy": "O 93%", "motion": "stretches V–O"}, {"frequency_cm-1": 847, "symmetry": "Bg", "relative_intensity": null, "raman_active": true, "kinetic_energy": "H 90%", "motion": "turns OH groups"}, {"frequency_cm-1": 850, "symmetry": "Au (∥ b)", "relative_intensity": 4, "raman_active": false, "kinetic_energy": "H 91%", "motion": "turns OH groups"}, {"frequency_cm-1": 859, "symmetry": "Bu (⊥ b)", "relative_intensity": 50, "raman_active": false, "kinetic_energy": "O 80%, V 19%", "motion": "stretches V–O"}, {"frequency_cm-1": 881, "symmetry": "Ag", "relative_intensity": null, "raman_active": true, "kinetic_energy": "O 71%, V 29%", "motion": "stretches V–O"}, {"frequency_cm-1": 922, "symmetry": "Bu (⊥ b)", "relative_intensity": 8, "raman_active": false, "kinetic_energy": "H 93%", "motion": "turns OH groups"}, {"frequency_cm-1": 924, "symmetry": "Ag", "relative_intensity": null, "raman_active": true, "kinetic_energy": "H 94%", "motion": "turns OH groups"}, {"frequency_cm-1": 3562, "symmetry": "Bu (⊥ b)", "relative_intensity": 100, "raman_active": false, "kinetic_energy": "H 94%", "motion": "stretches O–H"}, {"frequency_cm-1": 3562, "symmetry": "Ag", "relative_intensity": null, "raman_active": true, "kinetic_energy": "H 94%", "motion": "stretches O–H"}]}, "ground_state": {"method": "r²SCAN+U", "program": "dft", "energy_above_hull_meV_per_atom": 0, "magnetic_order": "antiferromagnetic"}, "notes_on_the_results": {"notes": ["The Born charges, as means over directions and each element's atoms, are 1.22 for K, 2.27 for Co, 3.55 for V, −1.75 for O and 0.58 for H. A line's dipole needn't follow from the mean Born charges, since their principal values run from 1.50 to 3.09 for Co, from −3.56 to −0.83 for O and from 0.27 to 1.19 for H."]}, "run_times": {"this_property": ["r²SCAN+U finite-difference Γ-point phonons with their ground state (38 atoms, 36 k-points, spin-polarised): 63 min on 16 vCPUs (AMD EPYC).", "r²SCAN+U single point with Berry-phase polarisation, 58 runs (38 atoms, 72 k-points, spin-polarised): 32 s to 4.3 min each on 16 vCPUs, summing to 1.8 h.", "HSE06 single point (38 atoms, 12 k-points, spin-polarised): 23 min on 16 vCPUs (AMD EPYC).", "HSE06 DFPT permittivity and Born charges with their ground state (38 atoms, 12 k-points, further k-points of its own for the field's response, spin-polarised): 16 min on 32 vCPUs (Intel Xeon).", "Together these used 61 vCPU-hours."]}}